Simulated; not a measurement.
{"formula": "K4NaH5", "space_group": "R-3m", "property": "refractive index and optical absorption", "method": {"name": "r²SCAN by independent particles, moved to HSE06's gap, without excitons, local fields, phonons or spin–orbit coupling", "program": "dft", "known_error": "In our tests on 54 crystals with direct gaps over 1.2 eV, it missed the refractive index measured below the gap by 3% on average, while Abbe numbers were about a quarter too high, and absorption near the edge was often only half the measured."}, "notes": ["Coordinates of k are in the reciprocal axes of the conventional cell.", "The remaining notes are on the crystal's structure and ground state.", "The gap in r²SCAN is typically 20 to 30% too narrow, by our tests."], "values": {"refractive_index_at_long_wavelengths": 1.6, "electronic_permittivity": 2.55, "refractive_index_at_589_nm": 1.64, "refractive_index_at_589_nm_by_polarisation": {"across c": 1.65, "along c": 1.64}, "birefringence_at_long_wavelengths": 0.004, "birefringence_at_589_nm": 0.005, "abbe_number": 18, "onset_of_direct_absorption_at_1_per_μm_eV": 4.5, "onset_above_band_gap_eV": 0.04, "onset_of_direct_absorption_at_10_per_μm_eV": 4.62, "direct_absorption_at_589_nm_per_μm": 0, "efficiency_of_an_ideal_solar_cell_0.5_μm_thick_by_direct_absorption_percent": 0.0}, "structure": {"cell": {"a": 3.875, "c": 47.878}, "sites": [["K", "6c", 0, 0, 0.2014], ["K", "6c", 0, 0, 0.3959], ["Na", "3a", 0, 0, 0], ["H", "3b", 0, 0, 0.5], ["H", "6c", 0, 0, 0.0973], ["H", "6c", 0, 0, 0.3056]], "relaxed_in": "r²SCAN", "starting_structure": "a calculated one from the Alexandria database"}, "ground_state": {"method": "r²SCAN", "program": "dft", "energy_above_hull_meV_per_atom": 22, "magnetic_order": "none"}, "notes_on_the_results": {"notes": ["Every transition is moved up by 0.59 eV, which makes the least direct gap 4.50 eV, as in HSE06. The band gap in HSE06 is 4.46 eV, and without phonons nothing is absorbed between the two.", "The transition across r²SCAN's least direct gap, at the zone-boundary point k = (0.5, 0, 0.5), is allowed: its Kane energy 2|p|²/m is 2.44 eV, as a mean over polarisations (3.3 across c and 0.76 along c). That is summed over the 2 transitions within about 0.03 eV of the lowest.", "The polarisations' onsets lie close together: their spread, from where one reaches 1 per μm to where all do, is 0.02 eV.", "Up to 12 eV, the mean ε₂, smoothed by 0.1 eV, has peaks of 3.8 at 6.8 eV, 1.9 at 9.0 eV and 0.92 at 11.5 eV.", "The onsets share the error of HSE06's gap. In our tests on crystals other than halides to which it gave 4 to 6 eV, HSE06 missed 14 measured band gaps by 0.4 eV on average, nearly always too narrow, and 28 edges of absorption by as much, either way."]}, "run_times": {"this_property": ["HSE06 single point with band energies (10 atoms, 25 k-points, bands at 4 k-points): 6 s on 16 vCPUs (AMD EPYC).", "r²SCAN single point with independent-particle optics (10 atoms, 100 k-points, 65 bands, k·p interpolation between the k-points): 28 s on 4 vCPUs (Intel Xeon).", "r²SCAN single point with independent-particle optics (10 atoms, 100 k-points, 1 k-point for the optics, 22 empty bands): 8 s on 4 vCPUs (Intel Xeon).", "Together these used 4.0 vCPU-minutes."]}}